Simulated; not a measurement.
{"formula": "ZrRhSi3", "space_group": "Cmmm", "property": "relaxed structure and formation energy", "method": {"name": "r²SCAN", "program": "dft", "known_error": "On alloys and other crystals with few anions or none in our tests, it missed measured formation enthalpies by 0.05 eV per atom and volumes by 1.5% on average. Its competing phases and elements may have used any of our builds. Put on one zero, their energies agreed within 0.13 meV per atom in nine of ten, but about one magnetic run in fifty ended in another state."}, "notes": ["A learned potential took the relaxation's first steps, and DFT finished it. No distortion of lower symmetry was looked for, except any that an order of spins or orbitals brings, so the crystal may be unstable against one.", "The hull is built from a list of measured and predicted phases of these elements, in the same method. Most of those were relaxed by a learned potential and then loosely by DFT, which in a few left the potential's cell as it was.", "In our tests the cohesive energies of 22 transition metals missed by 0.4 eV per atom on average, and a compound carries its elements' errors in proportion.", "The states at the Fermi level are averaged over about 0.1 eV.", "A label such as Si1 counts that element's sites, in the structure's order.", "The formation energy is relative to ω-Zr (lower in r²SCAN than its usual form), fcc Rh and diamond Si.", "Our list of phases has no other structure of this formula, so none was compared."], "structure": {"cell": {"a": 3.96, "b": 21.215, "c": 3.877}, "sites": [["Zr", "4i", 0, 0.1768, 0], ["Rh", "4j", 0, 0.3866, 0.5], ["Si", "4i", 0, 0.445, 0], ["Si", "4j", 0, 0.0554, 0.5], ["Si", "4j", 0, 0.2795, 0.5]], "relaxed_in": "r²SCAN", "before_relaxation": {"source": "a calculated one from the Alexandria database", "space_group": "Cmmm", "cell": {"a": 3.979, "b": 21.327, "c": 3.891}, "sites": [["Zr", "4i", 0, 0.1771, 0], ["Rh", "4j", 0, 0.3866, 0.5], ["Si", "4i", 0, 0.4452, 0], ["Si", "4j", 0, 0.0553, 0.5], ["Si", "4j", 0, 0.2793, 0.5]]}}, "values": {"formation_energy_eV_per_atom": -0.693, "energy_above_hull_meV_per_atom": 45, "cohesive_energy_eV_per_atom": 5.72, "band_gap_eV": 0.0, "states_at_fermi_level_per_eV_per_atom": 0.29, "unenhanced_sommerfeld_coefficient_mJ_per_K2_per_mol_of_atoms": 0.69, "density_g_per_cm3": 5.68, "volume_Å3_per_atom": 16.29, "magnetic_order": "none", "dimensions_of_bonding": 3, "is_polar": false, "nearest_neighbours_Å": {"Rh–Si": 2.27, "Zr–Si": 2.92}, "neighbours": {"Zr": "10 Si (6 at 2.92, 2 at 3.22 and 2 at 3.25 Å), 4 Rh at 3.08 Å and 2 Zr at 3.68 Å", "Rh": "5 Si (1 at 2.27, 2 at 2.30 and 2 at 2.33 Å) and 4 Zr at 3.08 Å", "Si1": "2 Rh at 2.30 Å, 5 Si (1 at 2.33 and 4 at 2.77 Å) and 2 Zr at 3.25 Å", "Si2": "2 Rh at 2.33 Å, 5 Si (1 at 2.35 and 4 at 2.77 Å) and 2 Zr at 3.22 Å", "Si3": "1 Rh at 2.27 Å, 2 Si at 2.34 Å and 6 Zr at 2.92 Å"}, "shortest_distances_of_other_pairs_Å": {"Rh–Rh": 3.88}, "lowest_mixture_of_other_formulas": [{"formula": "Rh3Si4", "space_group": "Pnma", "share_of_atoms": 0.467, "formation_energy_eV_per_atom": -0.739, "structure_is_from": "the Materials Project"}, {"formula": "ZrSi2", "space_group": "Cmcm", "share_of_atoms": 0.4, "formation_energy_eV_per_atom": -0.658, "structure_is_from": "the Materials Project"}, {"formula": "ZrSi", "space_group": "Cmcm", "share_of_atoms": 0.133, "formation_energy_eV_per_atom": -0.98, "structure_is_from": "the Materials Project"}], "energy_above_that_mixture_meV_per_atom": 45}, "notes_on_the_results": {"notes": ["No lower state came from starting with parallel or opposed spins.", "Its electrons could fill whole bands, but these overlap the next by at least 1.38 eV."]}, "run_times": {"relaxation_and_ground_state": ["The learned potential PET-MAD, first guess at the structure, which DFT may not use (10 atoms): 12 s on 4 vCPUs (Intel Xeon).", "r²SCAN single point, 10 runs (10 atoms): from 9 s (243 k-points, light settings) to 36 s (243 k-points, spin-polarised, light settings) on 4 vCPUs (Intel Xeon), summing to 2.9 min.", "r²SCAN single point, 4 runs (20 atoms, spin-polarised, light settings): from 6 s (135 k-points) to 23 s (100 k-points) on 16 vCPUs, summing to 60 s.", "r²SCAN relaxation, 2 runs (10 atoms): 5 s (240 k-points, 6 steps) and 7 s (560 k-points, 4 steps) on 16 vCPUs (AMD EPYC).", "r²SCAN single point with band energies (10 atoms, 288 k-points, bands at 270 k-points): 6 s on 16 vCPUs (AMD EPYC).", "Together these used 33 vCPU-minutes."]}}